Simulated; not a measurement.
{"formula": "C6H6B2O4F2", "space_group": "P-1", "property": "refractive index and optical absorption", "method": {"name": "r²SCAN+rVV10 by independent particles, moved to HSE06's gap, without excitons, local fields, phonons or spin–orbit coupling", "program": "dft", "known_error": "In our tests on three crystals of molecules or rare-gas atoms the refractive index was 6 to 9% too high, partly because their relaxed cells are denser than the measured ones."}, "notes": ["Local fields, which are strong in a molecule or a molecular ion, would lower the index most along its bonds, and can halve the birefringence, though they hardly changed a carbonate's.", "The onsets rest on HSE06's gap, which is too narrow in such crystals, and leave out excitons, which lower a real edge and so take back much of that error, or reverse it. In our two tests, that gap lay 0.3 and 0.4 eV above the measured edge of absorption.", "Coordinates of k are in the reciprocal axes of the conventional cell.", "The remaining notes are on the crystal's structure and ground state.", "In a crystal of molecules, the gap in r²SCAN+rVV10 was typically 35 to 45% narrower than by G₀W₀ in our tests."], "values": {"refractive_index_at_long_wavelengths": 1.74, "electronic_permittivity": 3.04, "refractive_index_at_589_nm": 1.79, "refractive_index_at_589_nm_by_polarisation": {"at 53° from b": 1.51, "at 34° from a": 1.87, "at 34° from c": 1.95}, "birefringence_at_long_wavelengths": 0.391, "birefringence_at_589_nm": 0.445, "abbe_number": 21, "onset_of_direct_absorption_at_1_per_μm_eV": 3.85, "onset_above_band_gap_eV": 0.01, "onset_of_direct_absorption_at_10_per_μm_eV": 4.15, "direct_absorption_at_589_nm_per_μm": 0, "efficiency_of_an_ideal_solar_cell_0.5_μm_thick_by_direct_absorption_percent": 0.2}, "structure": {"cell": {"a": 4.922, "b": 5.106, "c": 7.377, "alpha": 72.89, "beta": 85.21, "gamma": 87.7}, "sites": [["C", "2i", 0.0114, 0.1354, 0.1437], ["C", "2i", 0.1925, 0.0468, 0.8539], ["C", "2i", 0.2086, 0.1804, 0.9902], ["H", "2i", 0.2451, 0.5095, 0.4034], ["H", "2i", 0.3678, 0.7355, 0.6122], ["H", "2i", 0.3752, 0.3191, 0.9764], ["B", "2i", 0.0265, 0.2867, 0.2992], ["O", "2i", 0.1928, 0.6878, 0.5794], ["O", "2i", 0.2664, 0.4005, 0.3131], ["F", "2i", 0.3893, 0.0988, 0.7084]], "relaxed_in": "r²SCAN+rVV10", "starting_structure": "a measured one from the Crystallography Open Database"}, "ground_state": {"method": "r²SCAN+rVV10", "program": "dft", "energy_above_hull_meV_per_atom": 270, "magnetic_order": "none"}, "notes_on_the_results": {"notes": ["Every transition is moved up by 0.79 eV, which makes the least direct gap 3.84 eV, as in HSE06. That is also its band gap.", "The transition across r²SCAN+rVV10's least direct gap, at the zone-boundary point k = (0.5, 0, 0), is allowed: its Kane energy 2|p|²/m is 1.05 eV, as a mean over polarisations.", "Some polarisation reaches 1 per μm at 3.84 eV, and at 4.92 eV all of them do, a spread of 1.08 eV. The first polarisation lies at 43° from b and the last at 53° from c, 89° apart.", "Up to 11 eV, the mean ε₂, smoothed by 0.1 eV, has peaks of 1.6 at 4.6 eV, 3.3 at 5.3 eV, 3.0 at 6.0 eV and 1.5 at 9.4 eV.", "The remaining notes are on the crystal's structure and ground state.", "Its volume ends 5% smaller than in the measured structure from which it began. The calculation leaves out thermal and zero-point expansion."]}, "run_times": {"this_property": ["HSE06 single point with band energies (20 atoms, 32 k-points, bands at 5 k-points): 12 s on 16 vCPUs (AMD EPYC).", "r²SCAN+rVV10 single point with independent-particle optics (20 atoms, 96 k-points, 83 bands, k·p interpolation between the k-points): 18 s on 16 vCPUs (AMD EPYC).", "r²SCAN+rVV10 single point with independent-particle optics (20 atoms, 96 k-points, 1 k-point for the optics, 28 empty bands): 10 s on 16 vCPUs (AMD EPYC).", "Together these used 11 vCPU-minutes."]}}